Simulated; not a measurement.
{"formula": "TlPaWO6", "space_group": "Imma", "property": "band gap", "method": {"name": "HSE06, without phonons or spin–orbit coupling, but for the values that name the coupling", "program": "dft", "known_error": "In our three tests on gaps that end in an empty f level, HSE06 without spin–orbit coupling lay 0 to 1.1 eV above the measured optical gap."}, "notes": ["The change that spin–orbit coupling makes to the gap is from HSE06 made self-consistent with it.", "Coordinates of k are in the reciprocal axes of the conventional cell.", "The remaining notes are on the crystal's structure and ground state.", "Few compounds of Pa have been made, so a missing competing phase is likelier than usual."], "structure": {"cell": {"a": 7.377, "b": 7.851, "c": 11.015}, "sites": [["Tl", "4e", 0, 0.25, 0.6762], ["Pa", "4a", 0, 0, 0], ["W", "4c", 0.25, 0.25, 0.25], ["O", "4e", 0, 0.25, 0.2954], ["O", "4e", 0, 0.25, 0.9154], ["O", "16j", 0.2007, 0.0765, 0.1332]], "relaxed_in": "r²SCAN", "starting_structure": "a calculated one from the Alexandria database"}, "values": {"band_gap_eV": 3.42, "gap_type": "indirect, but nearly direct", "valence_top_at": "zone-boundary point k = (0, 0.5, 0.5)", "conduction_bottom_at": "zone-boundary point k = (0, 0, 1)", "least_direct_gap_eV": 3.45, "least_direct_gap_at": "zone-boundary point k = (0, 0.5, 0.5)", "band_gap_with_spin_orbit_eV": 3.25, "gap_type_with_spin_orbit": "indirect", "least_direct_gap_with_spin_orbit_eV": 3.35}, "ground_state": {"method": "r²SCAN", "program": "dft", "energy_above_hull_meV_per_atom": 79, "band_gap_eV": 2.49, "band_gap_with_spin_orbit_eV": 2.3, "magnetic_order": "none"}, "run_times": {"this_property": ["HSE06 single point with band energies, 2 runs (18 atoms): 68 s (16 k-points, bands at 1 k-point) and 2.6 min (3×3×3 k-mesh, bands at 6 k-points) on 16 vCPUs (Intel Xeon).", "HSE06+SOC single point with band energies (18 atoms, 16 k-points, bands at 1 k-point): 4.3 min on 32 vCPUs (Intel Xeon).", "Together these used 3.3 vCPU-hours."]}}